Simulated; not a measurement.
{"formula": "NaAu2F7", "space_group": "C2/c", "property": "refractive index and optical absorption", "method": {"name": "r²SCAN by independent particles, moved to HSE06's gap, without excitons, local fields, phonons or spin–orbit coupling", "program": "dft", "known_error": "In our tests on 54 crystals with direct gaps over 1.2 eV, it missed the refractive index measured below the gap by 3% on average, while Abbe numbers were about a quarter too high, and absorption near the edge was often only half the measured."}, "notes": ["If p, d or f levels of Au form a band edge, spin–orbit coupling mixes them, which can brighten a weak or forbidden transition, though not one that parity forbids, and can shrink the spread between polarisations.", "If this gap lies between the filled and the empty d levels of Au, excitations within that shell can absorb light far below it.", "The onsets share the error of HSE06's gap. In our one test on a compound with trivalent Cu, Ag or Au, the mixed-valent AgO, HSE06's gap was a few tenths of an eV narrower than the measured one, though it often overstates other metals' gaps between d levels.", "Coordinates of k are in the reciprocal axes of the conventional cell.", "The remaining notes are on the crystal's structure and ground state.", "In our tests on compounds of Rh, Ir, Pd, Pt or Au with oxygen or a halogen, the gap in r²SCAN was typically 30 to 50% narrower than HSE06's, which may itself be too wide.", "With spin–orbit coupling a gap in r²SCAN is usually too narrow, so it needn't be nearer the real one than the gap without."], "caution": "Some of these results are doubtful; see the notes after them.", "values": {"refractive_index_at_long_wavelengths": 1.64, "electronic_permittivity": 2.69, "refractive_index_at_589_nm": 1.67, "refractive_index_at_589_nm_by_polarisation": {"at 5° from c": 1.53, "along b": 1.69, "nearly perpendicular to the bc plane": 1.77}, "birefringence_at_long_wavelengths": 0.221, "birefringence_at_589_nm": 0.244, "abbe_number": 33, "onset_of_direct_absorption_at_1_per_μm_eV": 4.36, "onset_above_band_gap_eV": 0.12, "onset_of_direct_absorption_at_10_per_μm_eV": 4.85, "direct_absorption_at_589_nm_per_μm": 0, "efficiency_of_an_ideal_solar_cell_0.5_μm_thick_by_direct_absorption_percent": 0.0}, "structure": {"cell": {"a": 9.884, "b": 8.882, "c": 7.543, "beta": 111.41}, "sites": [["Na", "4e", 0, 0.1905, 0.25], ["Au", "8f", 0.1865, 0.4389, 0.8799], ["F", "4e", 0, 0.6715, 0.25], ["F", "8f", 0.1329, -0.0356, -0.0095], ["F", "8f", 0.0848, 0.3973, 0.4424], ["F", "8f", 0.2074, 0.2255, 0.1761]], "relaxed_in": "r²SCAN", "starting_structure": "a guess, made by putting other elements into another crystal's structure, and relaxing or resizing it with learned potentials"}, "ground_state": {"method": "r²SCAN", "program": "dft", "energy_above_hull_meV_per_atom": 20, "magnetic_order": "none"}, "notes_on_the_results": {"notes": ["Every transition is moved up by 1.65 eV, which makes the least direct gap 4.31 eV, as in HSE06. The band gap in HSE06 is 4.24 eV, and without phonons nothing is absorbed between the two.", "The transition across r²SCAN's least direct gap, at a point near k = (0.21, 0, −0.11), is weak: its Kane energy 2|p|²/m is 0.02 eV, as a mean over polarisations. That is summed over the 2 transitions within about 0.03 eV of the lowest. The first transition at that point whose mean Kane energy is 1 eV or more lies 3.07 eV higher.", "Some polarisation reaches 1 per μm at 4.34 eV, and at 4.44 eV all of them do, a spread of 0.10 eV. The first polarisation lies nearly perpendicular to the bc plane and the last nearly perpendicular to the ab plane, 68° apart.", "Up to 11 eV, the mean ε₂, smoothed by 0.1 eV, has 6 peaks, of which the lowest in energy and the most prominent are 0.86 at 5.0 eV, 0.85 at 6.0 eV, 6.9 at 7.9 eV and 1.8 at 8.6 eV.", "Spin–orbit coupling, which is left out, narrows the least direct gap by 0.16 eV, and may move the onsets by as much.", "In hindsight, the test on AgO probably shows no error of HSE06's.", "The remaining notes are on the crystal's structure and ground state.", "The crystal's relaxation moved far from the starting structure."]}, "run_times": {"this_property": ["HSE06 single point with band energies (20 atoms, 45 k-points, bands at 6 k-points): 44 s on 16 vCPUs (Intel Xeon).", "r²SCAN single point with independent-particle optics (20 atoms, 60 k-points, 30-point k-mesh for the optics, 161 bands, k·p interpolation between the k-points): 1.9 min on 4 vCPUs (Intel Xeon).", "r²SCAN single point with independent-particle optics (20 atoms, 60 k-points, 1 k-point for the optics, 33 empty bands): 42 s on 4 vCPUs (Intel Xeon).", "Together these used 22 vCPU-minutes."]}}